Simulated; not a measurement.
{"formula": "Rb2NaAl3F12", "space_group": "R-3m", "property": "refractive index and optical absorption", "method": {"name": "r²SCAN by independent particles, moved to HSE06's gap, without excitons, local fields, phonons or spin–orbit coupling", "program": "dft", "known_error": "In our tests on 54 crystals with direct gaps over 1.2 eV, it missed the refractive index measured below the gap by 3% on average, while Abbe numbers were about a quarter too high, and absorption near the edge was often only half the measured."}, "notes": ["The onsets rest on HSE06's gap, which is too narrow in such halides, and leave out excitons, which lower a real edge and so take back part of that error. In our tests on five, that gap lay from 1.5 eV under the measured edge of absorption to 0.3 above it.", "The remaining notes are on the crystal's structure and ground state.", "The gap of a halide in r²SCAN is typically 25 to 35% too narrow, by our tests."], "caution": "The crystal's structure or ground state is in some doubt; see the notes after the results.", "structure": {"cell": {"a": 7.002, "c": 17.628}, "sites": [["Rb", "6c", 0, 0, 0.3768], ["Na", "3a", 0, 0, 0], ["Al", "9d", 0.5, 0, 0.5], ["F", "18h", 0.1258, 0.8742, 0.1691], ["F", "18h", 0.1619, 0.8381, 0.9331]], "relaxed_in": "r²SCAN", "starting_structure": "a calculated one from the Alexandria database"}, "values": {"refractive_index_at_long_wavelengths": 1.37, "electronic_permittivity": 1.88, "refractive_index_at_589_nm": 1.38, "refractive_index_at_589_nm_by_polarisation": {"across c": 1.38, "along c": 1.37}, "birefringence_at_long_wavelengths": 0.004, "birefringence_at_589_nm": 0.004, "abbe_number": 130, "onset_of_direct_absorption_at_1_per_μm_eV": 9.42, "onset_above_band_gap_eV": 0.29, "onset_of_direct_absorption_at_10_per_μm_eV": 10.47, "direct_absorption_at_589_nm_per_μm": 0, "efficiency_of_an_ideal_solar_cell_0.5_μm_thick_by_direct_absorption_percent": 0.0}, "ground_state": {"method": "r²SCAN", "program": "dft", "energy_above_hull_meV_per_atom": 7, "magnetic_order": "none"}, "notes_on_the_results": {"notes": ["Every transition is moved up by 1.34 eV, which makes the least direct gap 9.20 eV, as in HSE06. The band gap in HSE06 is 9.13 eV, and without phonons nothing is absorbed between the two.", "The transition across r²SCAN's least direct gap, at Γ, is forbidden or nearly so: its Kane energy 2|p|²/m is under 0.01 eV. The first transition at that point whose mean Kane energy is 1 eV or more lies 0.19 eV higher.", "Some polarisation reaches 1 per μm at 9.40 eV, and at 9.81 eV all of them do, a spread of 0.41 eV. By axis, it is first reached at 9.40 eV across c and 9.81 eV along c.", "Up to 16 eV, the mean ε₂, smoothed by 0.1 eV, has a peak of 1.1 at 13.1 eV.", "The remaining notes are on the crystal's structure and ground state.", "The crystal lies 7 meV per atom above another structure of this formula, one from the Materials Project in space group P2_1/m."]}, "run_times": {"this_property": ["HSE06 single point with band energies (18 atoms, 3×3×3 k-mesh, bands at 3 k-points): 22 s on 16 vCPUs (Intel Xeon).", "r²SCAN single point with independent-particle optics (18 atoms, 4×4×4 k-mesh, 126 bands, k·p interpolation between the k-points): 50 s on 4 vCPUs (Intel Xeon).", "r²SCAN single point with independent-particle optics (18 atoms, 4×4×4 k-mesh, 1 k-point for the optics, 44 empty bands): 17 s on 4 vCPUs (Intel Xeon).", "Together these used 10 vCPU-minutes."]}}